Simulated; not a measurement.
{"series": "On amorphous Al₂O₃ with 7.2 F per nm², one Al atom takes one H after another", "what_changes": "their number", "about": "These values are gathered from the members' own records, and the series may have further members that aren't given here. A pair of members is compared in the methods that have both. The methods disagree on it if two put it in opposite orders, each by more than any stated margin, and it's otherwise too close to tell if one is within that margin. Signs are counted likewise. A percentage is null where the mean size is within the margin. Agreement between methods doesn't show that they're right.", "quantities": [{"quantity": "the energy to take up the last ligand from its acid, in eV", "methods_and_checks": ["A model of a step in thermal atomic layer etching. Materials and reagents are varied systematically, so this pair needn't be a known or workable etch. Each value is the energy of its equation's right side less the left, so a large positive one is a very unfavourable step. What isn't in square brackets is a gas. Each gas is the one written molecule, though some would condense or form dimers, as those of Al and Ga do strongly. Plane-wave PAW DFT, with no zero-point terms. Learned potentials proposed the structures, r²SCAN+rVV10 converged them, and any other method is a single point on those. RPBE has no dispersion term, so can put a state that dispersion binds, as it does a large adsorbed molecule, far too high. This sort missed our check against the temperatures at which chlorosilanes and TiCl₄ begin to etch fluoride powders, which tests only an order. Over 17 cases, the energy of an atom's whole removal from one flat face in r²SCAN+rVV10 put 28 of 38 like pairs (74%) in the measured order, where the mark was 75% and chance gives 50%. Those cases rest on seven slabs, and no other ligand or sort of surface was tested. With two or more ligands on the atom, one search alone can miss a far lower form. "], "members": [{"member": "1", "note": "[surface] + H₂ → [Al with 1 H] + HF. The whole face can rebuild to a lower form. Its own record lists a doubt.", "r²SCAN+rVV10": 1.81, "HSE06-D3(BJ)": 1.63, "rev-vdW-DF2": 1.68, "RPBE": 1.57, "ωB97M-V": 1.7}, {"member": "2", "note": "[Al with 1 H] + H₂ → [Al with 2 H] + HF. With 2 H, the Al atom has moved 2.7 Å from its site. By a learned potential, the surface with 2 H on its Al atom and 2 F fewer is metastable by about 0.3 eV. The whole face can rebuild to a lower form. Its own record lists a doubt.", "r²SCAN+rVV10": 2.1, "HSE06-D3(BJ)": 1.91, "rev-vdW-DF2": 1.91, "RPBE": 1.66, "ωB97M-V": 1.92}, {"member": "3", "note": "[Al with 2 H] + H₂ → [Al with 3 H] + HF. With 2 H, the Al atom has moved 2.7 Å from its site. With 3 H, the Al atom has moved 2.8 Å from its site. By a learned potential, the surface with 3 H on its Al atom and 3 F fewer is metastable by about 0.4 eV. The whole face can rebuild to a lower form. Its own record lists a doubt.", "r²SCAN+rVV10": 2.26, "HSE06-D3(BJ)": 2.02, "rev-vdW-DF2": 2.09, "RPBE": 1.87, "ωB97M-V": 2.19}], "agreement": {"margin": 0.03, "all methods but RPBE": {"on_each_member's_sign": {"agree": 3, "disagree": 0}, "on_each_pair's_order": {"agree": 3, "disagree": 0}}, "all methods": {"on_each_member's_sign": {"agree": 3, "disagree": 0}, "on_each_pair's_order": {"agree": 3, "disagree": 0}}, "HSE06-D3(BJ) against r²SCAN+rVV10": {"on_each_member's_sign": {"agree": 3, "disagree": 0}, "on_each_pair's_order": {"agree": 3, "disagree": 0}, "mean_difference": -0.203, "mean_absolute_difference_as_percent_of_the_mean_size": 9.9, "mean_absolute_difference_in_changes_between_members_as_percent_of_their_mean_size": 13.3}, "rev-vdW-DF2 against r²SCAN+rVV10": {"on_each_member's_sign": {"agree": 3, "disagree": 0}, "on_each_pair's_order": {"agree": 3, "disagree": 0}, "mean_difference": -0.163, "mean_absolute_difference_as_percent_of_the_mean_size": 7.9, "mean_absolute_difference_in_changes_between_members_as_percent_of_their_mean_size": 13.3}, "ωB97M-V against r²SCAN+rVV10": {"on_each_member's_sign": {"agree": 3, "disagree": 0}, "on_each_pair's_order": {"agree": 3, "disagree": 0}, "mean_difference": -0.12, "mean_absolute_difference_as_percent_of_the_mean_size": 5.8, "mean_absolute_difference_in_changes_between_members_as_percent_of_their_mean_size": 24.4}, "RPBE against r²SCAN+rVV10": {"on_each_member's_sign": {"agree": 3, "disagree": 0}, "on_each_pair's_order": {"agree": 3, "disagree": 0}, "mean_difference": -0.357, "mean_absolute_difference_as_percent_of_the_mean_size": 17.3, "mean_absolute_difference_in_changes_between_members_as_percent_of_their_mean_size": 44.4}}}, {"quantity": "the energy for the atom to leave with its ligands, in eV", "methods_and_checks": ["A model of a step in thermal atomic layer etching. Materials and reagents are varied systematically, so this pair needn't be a known or workable etch. Each value is the energy of its equation's right side less the left, so a large positive one is a very unfavourable step. What isn't in square brackets is a gas. Each gas is the one written molecule, though some would condense or form dimers, as those of Al and Ga do strongly. Plane-wave PAW DFT, with no zero-point terms. Learned potentials proposed the structures, r²SCAN+rVV10 converged them, and any other method is a single point on those. RPBE has no dispersion term, so can put a state that dispersion binds, as it does a large adsorbed molecule, far too high. This sort missed our check against the temperatures at which chlorosilanes and TiCl₄ begin to etch fluoride powders, which tests only an order. Over 17 cases, the energy of an atom's whole removal from one flat face in r²SCAN+rVV10 put 28 of 38 like pairs (74%) in the measured order, where the mark was 75% and chance gives 50%. Those cases rest on seven slabs, and no other ligand or sort of surface was tested. With two or more ligands on the atom, one search alone can miss a far lower form. "], "members": [{"member": "1", "note": "[Al with 1 H] → [vacancy] + AlHF₂. The whole face can rebuild to a lower form. Its own record lists a doubt.", "r²SCAN+rVV10": 3.13, "HSE06-D3(BJ)": 3.03, "rev-vdW-DF2": 2.59, "RPBE": 1.61, "ωB97M-V": 2.97}, {"member": "2", "note": "[Al with 2 H] → [vacancy] + AlH₂F. With 2 H, the Al atom has moved 2.7 Å from its site. By a learned potential, the surface with 2 H on its Al atom and 2 F fewer is metastable by about 0.3 eV. The whole face can rebuild to a lower form. Its own record lists a doubt.", "r²SCAN+rVV10": 2.87, "HSE06-D3(BJ)": 2.78, "rev-vdW-DF2": 2.45, "RPBE": 1.61, "ωB97M-V": 2.8}, {"member": "3", "note": "[Al with 3 H] → [vacancy] + AlH₃. With 3 H, the Al atom has moved 2.8 Å from its site. By a learned potential, the surface with 3 H on its Al atom and 3 F fewer is metastable by about 0.4 eV. The whole face can rebuild to a lower form. Its own record lists a doubt.", "r²SCAN+rVV10": 2.48, "HSE06-D3(BJ)": 2.47, "rev-vdW-DF2": 2.18, "RPBE": 1.45, "ωB97M-V": 2.4}], "agreement": {"margin": 0.03, "all methods but RPBE": {"on_each_member's_sign": {"agree": 3, "disagree": 0}, "on_each_pair's_order": {"agree": 3, "disagree": 0}}, "all methods": {"on_each_member's_sign": {"agree": 3, "disagree": 0}, "on_each_pair's_order": {"agree": 2, "disagree": 0, "too_close_to_tell": 1}}, "HSE06-D3(BJ) against r²SCAN+rVV10": {"on_each_member's_sign": {"agree": 3, "disagree": 0}, "on_each_pair's_order": {"agree": 3, "disagree": 0}, "mean_difference": -0.0667, "mean_absolute_difference_as_percent_of_the_mean_size": 2.4, "mean_absolute_difference_in_changes_between_members_as_percent_of_their_mean_size": 13.8}, "rev-vdW-DF2 against r²SCAN+rVV10": {"on_each_member's_sign": {"agree": 3, "disagree": 0}, "on_each_pair's_order": {"agree": 3, "disagree": 0}, "mean_difference": -0.42, "mean_absolute_difference_as_percent_of_the_mean_size": 14.9, "mean_absolute_difference_in_changes_between_members_as_percent_of_their_mean_size": 36.9}, "ωB97M-V against r²SCAN+rVV10": {"on_each_member's_sign": {"agree": 3, "disagree": 0}, "on_each_pair's_order": {"agree": 3, "disagree": 0}, "mean_difference": -0.103, "mean_absolute_difference_as_percent_of_the_mean_size": 3.7, "mean_absolute_difference_in_changes_between_members_as_percent_of_their_mean_size": 13.8}, "RPBE against r²SCAN+rVV10": {"on_each_member's_sign": {"agree": 3, "disagree": 0}, "on_each_pair's_order": {"agree": 2, "disagree": 0, "too_close_to_tell": 1}, "mean_difference": -1.27, "mean_absolute_difference_as_percent_of_the_mean_size": 44.9, "mean_absolute_difference_in_changes_between_members_as_percent_of_their_mean_size": 75.4}}}, {"quantity": "the energy of the whole removal from this site, in eV", "methods_and_checks": ["A model of a step in thermal atomic layer etching. Materials and reagents are varied systematically, so this pair needn't be a known or workable etch. Each value is the energy of its equation's right side less the left, so a large positive one is a very unfavourable step. What isn't in square brackets is a gas. Each gas is the one written molecule, though some would condense or form dimers, as those of Al and Ga do strongly. Plane-wave PAW DFT, with no zero-point terms. Learned potentials proposed the structures, r²SCAN+rVV10 converged them, and any other method is a single point on those. RPBE has no dispersion term, so can put a state that dispersion binds, as it does a large adsorbed molecule, far too high. This sort missed our check against the temperatures at which chlorosilanes and TiCl₄ begin to etch fluoride powders, which tests only an order. Over 17 cases, the energy of an atom's whole removal from one flat face in r²SCAN+rVV10 put 28 of 38 like pairs (74%) in the measured order, where the mark was 75% and chance gives 50%. Those cases rest on seven slabs, and no other ligand or sort of surface was tested. With two or more ligands on the atom, one search alone can miss a far lower form. "], "members": [{"member": "1", "note": "[surface] + H₂ → [vacancy] + AlHF₂ + HF. The whole face can rebuild to a lower form. Its own record lists a doubt.", "r²SCAN+rVV10": 4.95, "HSE06-D3(BJ)": 4.66, "rev-vdW-DF2": 4.28, "RPBE": 3.18, "ωB97M-V": 4.67}, {"member": "2", "note": "[surface] + 2 H₂ → [vacancy] + AlH₂F + 2 HF. The whole face can rebuild to a lower form. Its own record lists a doubt.", "r²SCAN+rVV10": 6.79, "HSE06-D3(BJ)": 6.32, "rev-vdW-DF2": 6.05, "RPBE": 4.84, "ωB97M-V": 6.42}, {"member": "3", "note": "[surface] + 3 H₂ → [vacancy] + AlH₃ + 3 HF. The whole face can rebuild to a lower form. Its own record lists a doubt.", "r²SCAN+rVV10": 8.67, "HSE06-D3(BJ)": 8.03, "rev-vdW-DF2": 7.87, "RPBE": 6.55, "ωB97M-V": 8.21}], "agreement": {"margin": 0.03, "all methods but RPBE": {"on_each_member's_sign": {"agree": 3, "disagree": 0}, "on_each_pair's_order": {"agree": 3, "disagree": 0}}, "all methods": {"on_each_member's_sign": {"agree": 3, "disagree": 0}, "on_each_pair's_order": {"agree": 3, "disagree": 0}}, "HSE06-D3(BJ) against r²SCAN+rVV10": {"on_each_member's_sign": {"agree": 3, "disagree": 0}, "on_each_pair's_order": {"agree": 3, "disagree": 0}, "mean_difference": -0.467, "mean_absolute_difference_as_percent_of_the_mean_size": 6.9, "mean_absolute_difference_in_changes_between_members_as_percent_of_their_mean_size": 9.4}, "rev-vdW-DF2 against r²SCAN+rVV10": {"on_each_member's_sign": {"agree": 3, "disagree": 0}, "on_each_pair's_order": {"agree": 3, "disagree": 0}, "mean_difference": -0.737, "mean_absolute_difference_as_percent_of_the_mean_size": 10.8, "mean_absolute_difference_in_changes_between_members_as_percent_of_their_mean_size": 3.5}, "ωB97M-V against r²SCAN+rVV10": {"on_each_member's_sign": {"agree": 3, "disagree": 0}, "on_each_pair's_order": {"agree": 3, "disagree": 0}, "mean_difference": -0.37, "mean_absolute_difference_as_percent_of_the_mean_size": 5.4, "mean_absolute_difference_in_changes_between_members_as_percent_of_their_mean_size": 4.8}, "RPBE against r²SCAN+rVV10": {"on_each_member's_sign": {"agree": 3, "disagree": 0}, "on_each_pair's_order": {"agree": 3, "disagree": 0}, "mean_difference": -1.95, "mean_absolute_difference_as_percent_of_the_mean_size": 28.6, "mean_absolute_difference_in_changes_between_members_as_percent_of_their_mean_size": 9.4}}}, {"quantity": "the energy to take up the last ligand from another reagent, in eV", "methods_and_checks": ["A model of a step in thermal atomic layer etching. Materials and reagents are varied systematically, so this pair needn't be a known or workable etch. Each value is the energy of its equation's right side less the left, so a large positive one is a very unfavourable step. What isn't in square brackets is a gas. Each gas is the one written molecule, though some would condense or form dimers, as those of Al and Ga do strongly. Plane-wave PAW DFT, with no zero-point terms. Learned potentials proposed the structures, r²SCAN+rVV10 converged them, and any other method is a single point on those. RPBE has no dispersion term, so can put a state that dispersion binds, as it does a large adsorbed molecule, far too high. This sort missed our check against the temperatures at which chlorosilanes and TiCl₄ begin to etch fluoride powders, which tests only an order. Over 17 cases, the energy of an atom's whole removal from one flat face in r²SCAN+rVV10 put 28 of 38 like pairs (74%) in the measured order, where the mark was 75% and chance gives 50%. Those cases rest on seven slabs, and no other ligand or sort of surface was tested. With two or more ligands on the atom, one search alone can miss a far lower form. "], "members": [{"member": "1", "note": "[surface] + SiH₄ → [Al with 1 H] + SiH₃F. The whole face can rebuild to a lower form. Its own record lists a doubt.", "r²SCAN+rVV10": 0.66, "HSE06-D3(BJ)": 0.63, "rev-vdW-DF2": 0.58, "RPBE": 0.6, "ωB97M-V": 0.6}, {"member": "2", "note": "[Al with 1 H] + SiH₄ → [Al with 2 H] + SiH₃F. With 2 H, the Al atom has moved 2.7 Å from its site. By a learned potential, the surface with 2 H on its Al atom and 2 F fewer is metastable by about 0.3 eV. The whole face can rebuild to a lower form. Its own record lists a doubt.", "r²SCAN+rVV10": 0.95, "HSE06-D3(BJ)": 0.91, "rev-vdW-DF2": 0.81, "RPBE": 0.69, "ωB97M-V": 0.82}, {"member": "3", "note": "[Al with 2 H] + SiH₄ → [Al with 3 H] + SiH₃F. With 2 H, the Al atom has moved 2.7 Å from its site. With 3 H, the Al atom has moved 2.8 Å from its site. By a learned potential, the surface with 3 H on its Al atom and 3 F fewer is metastable by about 0.4 eV. The whole face can rebuild to a lower form. Its own record lists a doubt.", "r²SCAN+rVV10": 1.11, "HSE06-D3(BJ)": 1.02, "rev-vdW-DF2": 0.99, "RPBE": 0.89, "ωB97M-V": 1.09}], "agreement": {"margin": 0.03, "all methods but RPBE": {"on_each_member's_sign": {"agree": 3, "disagree": 0}, "on_each_pair's_order": {"agree": 3, "disagree": 0}}, "all methods": {"on_each_member's_sign": {"agree": 3, "disagree": 0}, "on_each_pair's_order": {"agree": 3, "disagree": 0}}, "HSE06-D3(BJ) against r²SCAN+rVV10": {"on_each_member's_sign": {"agree": 3, "disagree": 0}, "on_each_pair's_order": {"agree": 3, "disagree": 0}, "mean_difference": -0.0533, "mean_absolute_difference_as_percent_of_the_mean_size": 5.9, "mean_absolute_difference_in_changes_between_members_as_percent_of_their_mean_size": 13.3}, "rev-vdW-DF2 against r²SCAN+rVV10": {"on_each_member's_sign": {"agree": 3, "disagree": 0}, "on_each_pair's_order": {"agree": 3, "disagree": 0}, "mean_difference": -0.113, "mean_absolute_difference_as_percent_of_the_mean_size": 12.5, "mean_absolute_difference_in_changes_between_members_as_percent_of_their_mean_size": 13.3}, "ωB97M-V against r²SCAN+rVV10": {"on_each_member's_sign": {"agree": 3, "disagree": 0}, "on_each_pair's_order": {"agree": 3, "disagree": 0}, "mean_difference": -0.07, "mean_absolute_difference_as_percent_of_the_mean_size": 7.7, "mean_absolute_difference_in_changes_between_members_as_percent_of_their_mean_size": 24.4}, "RPBE against r²SCAN+rVV10": {"on_each_member's_sign": {"agree": 3, "disagree": 0}, "on_each_pair's_order": {"agree": 3, "disagree": 0}, "mean_difference": -0.18, "mean_absolute_difference_as_percent_of_the_mean_size": 19.9, "mean_absolute_difference_in_changes_between_members_as_percent_of_their_mean_size": 44.4}}}, {"quantity": "the energy of the whole removal from this site by that reagent, in eV", "methods_and_checks": ["A model of a step in thermal atomic layer etching. Materials and reagents are varied systematically, so this pair needn't be a known or workable etch. Each value is the energy of its equation's right side less the left, so a large positive one is a very unfavourable step. What isn't in square brackets is a gas. Each gas is the one written molecule, though some would condense or form dimers, as those of Al and Ga do strongly. Plane-wave PAW DFT, with no zero-point terms. Learned potentials proposed the structures, r²SCAN+rVV10 converged them, and any other method is a single point on those. RPBE has no dispersion term, so can put a state that dispersion binds, as it does a large adsorbed molecule, far too high. This sort missed our check against the temperatures at which chlorosilanes and TiCl₄ begin to etch fluoride powders, which tests only an order. Over 17 cases, the energy of an atom's whole removal from one flat face in r²SCAN+rVV10 put 28 of 38 like pairs (74%) in the measured order, where the mark was 75% and chance gives 50%. Those cases rest on seven slabs, and no other ligand or sort of surface was tested. With two or more ligands on the atom, one search alone can miss a far lower form. "], "members": [{"member": "1", "note": "[surface] + SiH₄ → [vacancy] + AlHF₂ + SiH₃F. The whole face can rebuild to a lower form. Its own record lists a doubt.", "r²SCAN+rVV10": 3.79, "HSE06-D3(BJ)": 3.66, "rev-vdW-DF2": 3.18, "RPBE": 2.21, "ωB97M-V": 3.56}, {"member": "2", "note": "[surface] + 2 SiH₄ → [vacancy] + AlH₂F + 2 SiH₃F. The whole face can rebuild to a lower form. Its own record lists a doubt.", "r²SCAN+rVV10": 4.48, "HSE06-D3(BJ)": 4.33, "rev-vdW-DF2": 3.84, "RPBE": 2.89, "ωB97M-V": 4.21}, {"member": "3", "note": "[surface] + 3 SiH₄ → [vacancy] + AlH₃ + 3 SiH₃F. The whole face can rebuild to a lower form. Its own record lists a doubt.", "r²SCAN+rVV10": 5.2, "HSE06-D3(BJ)": 5.03, "rev-vdW-DF2": 4.57, "RPBE": 3.63, "ωB97M-V": 4.9}], "agreement": {"margin": 0.03, "all methods but RPBE": {"on_each_member's_sign": {"agree": 3, "disagree": 0}, "on_each_pair's_order": {"agree": 3, "disagree": 0}}, "all methods": {"on_each_member's_sign": {"agree": 3, "disagree": 0}, "on_each_pair's_order": {"agree": 3, "disagree": 0}}, "HSE06-D3(BJ) against r²SCAN+rVV10": {"on_each_member's_sign": {"agree": 3, "disagree": 0}, "on_each_pair's_order": {"agree": 3, "disagree": 0}, "mean_difference": -0.15, "mean_absolute_difference_as_percent_of_the_mean_size": 3.3, "mean_absolute_difference_in_changes_between_members_as_percent_of_their_mean_size": 2.8}, "rev-vdW-DF2 against r²SCAN+rVV10": {"on_each_member's_sign": {"agree": 3, "disagree": 0}, "on_each_pair's_order": {"agree": 3, "disagree": 0}, "mean_difference": -0.627, "mean_absolute_difference_as_percent_of_the_mean_size": 14.0, "mean_absolute_difference_in_changes_between_members_as_percent_of_their_mean_size": 2.1}, "ωB97M-V against r²SCAN+rVV10": {"on_each_member's_sign": {"agree": 3, "disagree": 0}, "on_each_pair's_order": {"agree": 3, "disagree": 0}, "mean_difference": -0.267, "mean_absolute_difference_as_percent_of_the_mean_size": 5.9, "mean_absolute_difference_in_changes_between_members_as_percent_of_their_mean_size": 5.0}, "RPBE against r²SCAN+rVV10": {"on_each_member's_sign": {"agree": 3, "disagree": 0}, "on_each_pair's_order": {"agree": 3, "disagree": 0}, "mean_difference": -1.58, "mean_absolute_difference_as_percent_of_the_mean_size": 35.2, "mean_absolute_difference_in_changes_between_members_as_percent_of_their_mean_size": 1.4}}}]}